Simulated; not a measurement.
{"formula": "MgGaTiO4", "space_group": "P4_122", "property": "a calculation that gave no result", "of": {"calculation": "magnetocrystalline anisotropy", "settings": {"functional": "r2SCAN", "self-consistent": false}}, "method": {"name": "magnetocrystalline anisotropy, for the crystal as relaxed in r²SCAN+U (U = 1.4 eV on Ti)", "program": "dft"}, "notes": ["The remaining notes are on the crystal's structure and ground state.", "r²SCAN+U can choose the wrong magnetic order, or give one to a crystal that really has none.", "A U can give moments to a compound with one d electron that really has none, as it does the metal SrVO₃, and VO₂, whose ions really pair."], "structure": {"cell": {"a": 5.931, "c": 8.414}, "sites": [["Mg", "4a", 0, 0.2449, 0], ["Ga", "4c", 0.2478, 0.2478, 0.375], ["Ti", "4b", 0.5, 0.2456, 0], ["O", "8d", 0.0091, 0.2544, 0.7528], ["O", "8d", 0.2543, 0.4941, 0.9954]], "relaxed_in": "r²SCAN+U (U = 1.4 eV on Ti)", "starting_structure": "a calculated one from the Open Quantum Materials Database"}, "ground_state": {"method": "r²SCAN+U", "program": "dft", "energy_above_hull_meV_per_atom": 30, "magnetic_order": "antiferromagnetic"}, "notes_on_the_results": {"notes": ["The anisotropy is not settled, since the spins' response to spin–orbit coupling could not be solved in second variation. Self-consistent runs, which don't need that response, weren't made."]}, "run_times": {"this_calculation": ["r²SCAN single point with force-theorem magnetic anisotropy, stopped by an error (28 atoms, 32 k-points, spin-polarised): 68 s on 16 vCPUs (AMD EPYC).", "r²SCAN single point (28 atoms, 32 k-points, spin-polarised): 90 s on 4 vCPUs (AMD EPYC).", "r²SCAN single point (28 atoms, 64 k-points, spin-polarised): 42 s on 16 vCPUs (AMD EPYC).", "pymatgen, Ewald sums of magnetic dipoles: 1 s on 4 vCPUs (AMD EPYC).", "Together these used 35 vCPU-minutes."]}}